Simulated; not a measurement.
{"formula": "Y6VO12", "space_group": "R-3", "property": "phonon spectrum", "method": {"name": "harmonic phonons by finite displacements in r²SCAN", "program": "Our DFT code for the forces and phonopy 4.13 for the interpolation, with our own scripts for the force constants and sums", "known_error": "In our tests of r²SCAN, 11 of 136 crystals with a measured structure had an imaginary mode, and in 7 crystals whose lowest mode was at 20i to 73i cm⁻¹, VASP's lay within 9 cm⁻¹ of it."}, "notes": ["The force constants are from frozen waves at 4 distinct wavevectors, on a superlattice that is at least 12 Å across.", "The electrons are smeared by 0.15 eV, which weakens any anomaly that comes from the Fermi surface.", "The zone's boundary is listed only where a wave doubles the cell.", "The k-points can move a metal's low modes far: in our tests a denser mesh raised one by half in one metal, and made a large imaginary one real in another.", "The spectrum is that of this magnetic state, and weak moments that the real metal lacks could hide an instability.", "The dispersion's lines are in the reciprocal axes of the conventional cell, and run from Γ up to the wave that doubles the primitive cell. A point with * is interpolated, which is least sure for the lowest branches, and can make a real mode imaginary.", "A negative frequency is an imaginary one.", "Wavevectors q are in the reciprocal axes of the conventional cell. After ≡ comes the shortest equivalent one.", "The remaining notes are on the crystal's structure and ground state.", "Without a U, r²SCAN can turn an insulating oxide or halide with moments into a metal.", "r²SCAN can give a metal moments that are too large, or that the real one lacks, and can choose the wrong order."], "caution": "Some of these results are doubtful; see the notes after them.", "values": {"has_imaginary_modes": true, "most_imaginary_frequency_cm-1": -54, "most_imaginary_at": "q = (1/2, 0, 1/2)", "highest_frequency_cm-1": 690, "optical_frequencies_at_gamma_cm-1": [69, 69, 109, 113, 113, 131, 131, 149, 159, 166, 166, 179, 195, 195, 196, 196, 203, 235, 244, 244, 255, 255, 266, 268, 304, 305, 305, 320, 320, 342, 345, 345, 348, 359, 359, 400, 404, 404, 413, 426, 426, 446, 453, 493, 493, 502, 502, 510, 527, 544, 544, 578, 578, 690], "frequencies_at_zone_boundary_cm-1": {"q = (1/2, 0, 1/2)": [-54, 51, 72, 77, 89, 101, 102, 117, 128, 141, 148, 149, 156, 163, 180, 181, 200, 204, 215, 221, 230, 234, 250, 251, 262, 268, 275, 306, 318, 319, 321, 324, 324, 332, 351, 370, 376, 381, 384, 398, 409, 421, 428, 432, 446, 451, 470, 476, 486, 503, 514, 519, 531, 568, 574, 589, 688], "q = (0, 1/2, 1)": [-37, 55, 65, 81, 93, 103, 117, 119, 129, 131, 153, 154, 164, 168, 193, 198, 199, 203, 213, 217, 227, 230, 242, 244, 253, 262, 294, 308, 310, 312, 316, 323, 329, 345, 350, 364, 368, 387, 390, 392, 404, 412, 426, 430, 444, 458, 471, 487, 488, 493, 517, 537, 552, 557, 584, 584, 684], "q = (0, 0, 3/2) ≡ (0, 1, 1/2)": [63, 79, 79, 87, 87, 119, 119, 122, 136, 136, 142, 147, 158, 158, 187, 187, 205, 212, 212, 213, 220, 220, 240, 243, 253, 253, 294, 294, 299, 299, 311, 316, 340, 355, 355, 375, 387, 387, 394, 396, 396, 403, 414, 414, 453, 457, 480, 480, 510, 510, 511, 538, 549, 549, 595, 595, 680]}, "dispersion_cm-1": {"(ζ, 0, 0)": {"ζ = 0": [0, 0, 0, 69, 69, 109, 113, 113, 131, 131, 149, 159, 166, 166, 179, 195, 195, 196, 196, 203, 235, 244, 244, 255, 255, 266, 268, 304, 305, 305, 320, 320, 342, 345, 345, 348, 359, 359, 400, 404, 404, 413, 426, 426, 446, 453, 493, 493, 502, 502, 510, 527, 544, 544, 578, 578, 690], "ζ = 3/4*": [-9, 57, 65, 81, 96, 107, 115, 124, 136, 140, 149, 155, 156, 171, 180, 194, 199, 208, 213, 219, 229, 236, 240, 243, 255, 260, 295, 301, 309, 312, 317, 322, 334, 338, 350, 369, 378, 380, 386, 391, 396, 415, 433, 434, 440, 456, 473, 480, 491, 499, 507, 531, 554, 564, 580, 589, 685], "ζ = 3/2": [-37, 55, 65, 81, 93, 103, 117, 119, 129, 131, 153, 154, 164, 168, 193, 198, 199, 203, 213, 217, 227, 230, 242, 244, 253, 262, 294, 308, 310, 312, 316, 323, 329, 345, 350, 364, 368, 387, 390, 392, 404, 412, 426, 430, 444, 458, 471, 487, 488, 493, 517, 537, 552, 557, 584, 584, 684]}, "(ζ, ζ, 0)": {"ζ = 0": [0, 0, 0, 69, 69, 109, 113, 113, 131, 131, 149, 159, 166, 166, 179, 195, 195, 196, 196, 203, 235, 244, 244, 255, 255, 266, 268, 304, 305, 305, 320, 320, 342, 345, 345, 348, 359, 359, 400, 404, 404, 413, 426, 426, 446, 453, 493, 493, 502, 502, 510, 527, 544, 544, 578, 578, 690], "ζ = 1/3*": [-29, 38, 55, 74, 104, 109, 114, 121, 133, 139, 140, 158, 160, 163, 178, 194, 201, 207, 211, 212, 228, 241, 242, 246, 257, 264, 287, 301, 307, 317, 318, 320, 327, 346, 359, 366, 374, 383, 384, 388, 405, 412, 424, 431, 447, 449, 479, 480, 491, 497, 514, 531, 538, 569, 575, 589, 687], "ζ = 1/2": [-37, 55, 65, 81, 93, 103, 117, 119, 129, 131, 153, 154, 164, 168, 193, 198, 199, 203, 213, 217, 227, 230, 242, 244, 253, 262, 294, 308, 310, 312, 316, 323, 329, 345, 350, 364, 368, 387, 390, 392, 404, 412, 426, 430, 444, 458, 471, 487, 488, 493, 517, 537, 552, 557, 584, 584, 684]}, "(0, 0, ζ)": {"ζ = 0": [0, 0, 0, 69, 69, 109, 113, 113, 131, 131, 149, 159, 166, 166, 179, 195, 195, 196, 196, 203, 235, 244, 244, 255, 255, 266, 268, 304, 305, 305, 320, 320, 342, 345, 345, 348, 359, 359, 400, 404, 404, 413, 426, 426, 446, 453, 493, 493, 502, 502, 510, 527, 544, 544, 578, 578, 690], "ζ = 3/4*": [38, 38, 70, 92, 92, 99, 118, 118, 128, 128, 149, 172, 174, 174, 180, 182, 182, 204, 216, 216, 235, 235, 243, 253, 261, 261, 305, 305, 309, 315, 315, 319, 330, 330, 350, 371, 371, 378, 385, 396, 396, 414, 431, 441, 441, 459, 469, 469, 495, 502, 502, 530, 552, 552, 583, 583, 688], "ζ = 3/2": [63, 79, 79, 87, 87, 119, 119, 122, 136, 136, 142, 147, 158, 158, 187, 187, 205, 212, 212, 213, 220, 220, 240, 243, 253, 253, 294, 294, 299, 299, 311, 316, 340, 355, 355, 375, 387, 387, 394, 396, 396, 403, 414, 414, 453, 457, 480, 480, 510, 510, 511, 538, 549, 549, 595, 595, 680]}}, "density_of_states": {"bin_width_cm-1": 40, "percent_of_modes": [1, 4, 7, 9, 8, 9, 7, 8, 8, 9, 7, 5, 7, 4, 4, 0, 0, 2], "percent_imaginary": 1.0}, "mean_frequency_cm-1": null, "zero_point_energy_meV_per_atom": null, "vibrational_entropy_J_per_K_mol_atoms": null, "isochoric_heat_capacity_J_per_K_mol_atoms": null}, "structure": {"cell": {"a": 9.662, "c": 9.26}, "sites": [["Y", "18f", 0.0521, 0.2626, 0.6509], ["V", "3a", 0, 0, 0], ["O", "18f", 0.0377, 0.2252, 0.4023], ["O", "18f", 0.0424, 0.1847, 0.891]], "relaxed_in": "r²SCAN", "starting_structure": "a calculated one from the Alexandria database"}, "ground_state": {"method": "r²SCAN", "program": "our DFT code", "energy_above_hull_meV_per_atom": 99, "magnetic_order": "ferromagnetic"}, "notes_on_the_results": {"notes": ["The imaginary modes weren't calculated again with more k-points, although too few can make one where the bands are steep.", "There are imaginary modes at 2 of the 4 wavevectors that were calculated. The lowest calculated mode is 54i cm⁻¹ at q = (1/2, 0, 1/2). It has 70% of its kinetic energy on Y, 17% on O and 13% on V, and moves the atoms mostly perpendicular to c. V moves furthest. So in r²SCAN the crystal would distort at 0 K, but that functional can invent such a mode in a magnetic metal. In our test it gave a stable ferromagnet (hcp Co) a mode of about 250i cm⁻¹ in two codes, where PBEsol has a real one at 266 cm⁻¹.", "The sums over the modes don't count as values, since they need every mode to be real. With every imaginary mode, which is 1.0% of all, taken as a real one of the same size, the sums over the zone give a mean frequency of 307 cm⁻¹, a zero-point energy of 57.2 meV per atom, and at 298 K an entropy of 22.2 and a heat capacity of 20.3 J/(K·mol of atoms). The lowest gap in the spectrum runs from 598 to 680 cm⁻¹.", "It's calculated as a metal, without LO–TO splitting, so if the real crystal has a gap, the top of each band of modes may be too low.", "The forces are those of its calculated ferromagnetic order at 0 K.", "The remaining notes are on the crystal's structure and ground state.", "The ground state's Fermi level lies about 0.1 eV below a gap of about 2.1 eV, with 1 hole between them for every 19 atoms."]}, "run_times": {"this_property": ["Our DFT code, r²SCAN single point, 92 runs (spin-polarised): from 18 s (19 atoms, 160 k-points) to 3.0 min (38 atoms, 80 k-points) on 16 vCPUs (AMD EPYC), summing to 2.2 h.", "phonopy, phonon spectrum and thermal properties from given force constants (19 atoms): 2 s on 4 vCPUs (AMD EPYC).", "phonopy, phonon density of states from given force constants (19 atoms): 2 s on 4 vCPUs (AMD EPYC).", "phonopy, phonon dispersion from given force constants (19 atoms): 2 s on 4 vCPUs (AMD EPYC).", "Together these used 34 vCPU-hours."]}}